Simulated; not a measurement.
{"formula": "K2IrBr4Cl2", "space_group": "C2/m", "property": "refractive index and optical absorption", "method": {"name": "r²SCAN+rVV10 by independent particles, moved to HSE06's gap, without excitons, local fields, phonons or spin–orbit coupling", "program": "dft", "known_error": "Our tests don't cover a spectrum that fails its checks."}, "notes": ["The remaining notes are on the crystal's structure and ground state.", "The ground state's two gaps alone don't show whether spin–orbit coupling has inverted the bands.", "Without a U, the gap in r²SCAN+rVV10 of a compound with moments on an open d shell can be several times too narrow.", "The magnetic orders were compared without spin–orbit coupling, which is strong on Ir, and can change which is lowest.", "r²SCAN+rVV10 can choose the wrong magnetic order, or give one to a crystal that really has none."], "caution": "Some of these results are doubtful; see the notes after them.", "structure": {"cell": {"a": 9.432, "b": 10.878, "c": 6.792, "beta": 134.12}, "sites": [["K", "4h", 0, 0.2341, 0.5], ["Ir", "2a", 0, 0, 0], ["Br", "4g", 0, 0.2304, 0], ["Br", "4i", 0.2996, 0, 0.4958], ["Cl", "4i", 0.194, 0, 0.9056]], "relaxed_in": "r²SCAN+rVV10", "starting_structure": "a calculated one, made by putting other elements into a structure from the Materials Project or the Crystallography Open Database and relaxing it with the learned potential PET-OMat"}, "values": {"refractive_index_at_589_nm": null, "onset_of_direct_absorption_at_1_per_μm_eV": null}, "ground_state": {"method": "r²SCAN+rVV10", "program": "dft", "energy_above_hull_meV_per_atom": 2, "magnetic_order": "antiferromagnetic", "kind_of_order_is_decided_in_this_method": false}, "notes_on_the_results": {"notes": ["The unshifted direct gap is under 0.15 eV. The dipoles grow as one over that gap, and a shift doesn't shrink them, so the absorption near the edge can be far too high. So none of the figures in these notes is given as a value.", "Optical spectrum by independent particles, in the DFT code with r²SCAN+rVV10, without excitons, local fields, phonons or spin–orbit coupling. Every transition is moved up by 1.05 eV, which makes the least direct gap 1.12 eV, as in HSE06. That is also its band gap.", "The transition across r²SCAN+rVV10's least direct gap is forbidden or nearly so: its Kane energy 2|p|²/m is under 0.01 eV. No transition at that point up to 3.0 eV higher has a mean Kane energy of 1 eV.", "Averaged over polarisations, absorption reaches 1 per μm (10⁴ cm⁻¹) at 1.17 eV, which is 0.05 eV above the band gap of 1.12 eV, and 10 per μm at 1.90 eV. At 589 nm (2.10 eV) it is 25 per μm.", "Some polarisation reaches 1 per μm at 1.15 eV, and at 2.46 eV all of them do, a spread of 1.31 eV. The first polarisation lies nearly perpendicular to the bc plane and the last along b, 82° apart. In between, the strongest absorption falls back to 0.86 per μm, at 1.74 eV.", "Up to 8 eV, the mean ε₂, smoothed by 0.1 eV, has peaks of 0.43 at 1.3 eV, 6.6 at 2.0 eV, 4.3 at 4.9 eV and 3.3 at 6.8 eV.", "With the ions held, the mean permittivity is 4.83 in the static limit, for a long-wave index of 2.20 and a birefringence of 0.387. At 589 nm the mean refractive index is 1.42 (1.67 perpendicular to the bc plane, 1.39 along c and 2.03 along b), with a birefringence of 0.636. That photon's energy lies above the direct gap, so the index there is the real part of a complex one, and can change fast with the wavelength. The mean index doesn't rise from 656 nm to 486, where it is 3.74 and 1.78, so it has no Abbe number.", "Sunlight (AM1.5G) offers 43.8 mA/cm² above the band gap of 1.12 eV, of which a film 500 nm thick on a mirror, with no reflection at its front, absorbs 33.4. With only the radiative loss of a perfect absorber with that gap, the film's efficiency would be 25.2%.", "The shift exceeds the gap that it corrects, so the strength of the absorption near the edge is uncertain. In a magnet one shift for all transitions is crude, and those within an ion's own shell, which colour many such crystals, are missing. If p, d or f levels of Ir form a band edge, spin–orbit coupling mixes them, which can brighten a weak or forbidden transition, though not one that parity forbids, and can shrink the spread between polarisations.", "The remaining notes are on the crystal's structure and ground state.", "The magnetic order is undecided, since the lowest states are too close to rank with confidence.", "Against the structure on which the magnetic orders were first compared, the lowest one's relaxation strains the crystal by up to 6.2% and shifts atoms by up to 0.35 Å."]}, "run_times": {"this_property": ["HSE06 single point with band energies (18 atoms, 18 k-points, bands at 8 k-points, spin-polarised): 63 s on 32 vCPUs (Intel Xeon).", "r²SCAN+rVV10 single point with independent-particle optics (18 atoms, 256 k-points, 176 bands, k·p interpolation between the k-points, spin-polarised): 4.5 min on 16 vCPUs (Intel Xeon).", "r²SCAN+rVV10 single point with independent-particle optics (18 atoms, 256 k-points, 1 k-point for the optics, 34 empty bands, spin-polarised): 2.9 min on 16 vCPUs (AMD EPYC).", "Together these used 2.5 vCPU-hours."]}}